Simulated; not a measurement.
{"formula": "LaCo2SnSb", "space_group": "P4/nmm", "property": "Mössbauer parameters", "of": {"nucleus": "119Sn"}, "method": {"name": "r²SCAN", "program": "dft", "known_error": "In our tests its isomer shifts missed 27 measured ones by 0.12 mm/s on average, and its splittings were typically a quarter off, and too large for tin(II)."}, "notes": ["The parameters are for atoms at rest. Velocities are for the γ ray of 23.87 keV. The splitting has the sign of eQVzz, for the excited level's tabulated quadrupole moment Q of −132 mb (Stone, IAEA, INDC(NDS)-0833, 2021).", "The hyperfine field rests on the calculated magnetic order, leaves out its orbital and dipolar parts, and isn't given as a value. At Sb in Pd₂MnSb it was 15% too large (Phys. Rev. C 13, OSTI 7362589).", "The isomer shift is against CaSnO₃ or SnO₂, from the density at the nucleus by a straight line that is fitted to the measured shifts of 27 sites. How well it ranks similar crystals hasn't been tested.", "Spin–orbit coupling is left out, which can move the gradients at and beside Sn and Sb. In our tests it moved some heavy elements' by next to nothing, and Bi's in Bi₂Se₃ by over half.", "The gradients are those of the magnetic state, whose order, uneven filling of the orbitals or slight distortion can give a site a gradient or an asymmetry that the structure's symmetry forbids.", "The remaining notes are on the crystal's structure and ground state.", "r²SCAN puts the magnetic metals Cr, Fe and Co too low in energy beside many of their compounds, so one that has been made can seem unstable, most of all where that element is among its competing phases. r²SCAN puts grey tin, the reference for Sn, about 0.1 eV per atom too far below white tin, the metal (against the real difference in Mehl et al., arXiv:2010.07168). So a metal's formation energy can be about 0.1 eV too high for each Sn atom, as our fit to measured intermetallics also finds, with a wide scatter. That changes its energy above the hull only where elemental Sn is a competing phase.", "r²SCAN can give a metal moments that are too large, or that the real one lacks, and can choose the wrong order."], "caution": "The crystal's structure or ground state is in some doubt; see the notes after the results.", "structure": {"origin_choice": 2, "cell": {"a": 4.43, "c": 10.188}, "sites": [["La", "2c", 0.25, 0.25, 0.2406], ["Co", "2a", 0.75, 0.25, 0], ["Co", "2c", 0.25, 0.25, 0.6285], ["Sn", "2b", 0.75, 0.25, 0.5], ["Sb", "2c", 0.25, 0.25, 0.8728]], "relaxed_in": "r²SCAN", "starting_structure": "a calculated one from the Open Quantum Materials Database"}, "values": {"sites": {"Sn": {"isomer_shift_mm_per_s": 1.71, "quadrupole_splitting_mm_per_s": 0.89, "Vzz_1e21_V_per_m2": -10.7, "asymmetry": 0, "Vzz_axis": "along c", "contact_hyperfine_field_T": null}}}, "ground_state": {"method": "r²SCAN", "program": "dft", "energy_above_hull_meV_per_atom": 197, "magnetic_order": "antiferromagnetic", "kind_of_order_is_decided_in_this_method": false}, "notes_on_the_results": {"notes": ["At Sn the calculation gives a contact hyperfine field of zero.", "By Löwdin's projections, Sn's valence shell holds 1.37 s and 2.88 p electrons, of which the p orbital along the axis of Vzz holds 1.08 electrons, and the two across it 0.90 each on average. These counts move charge from anions to cations, so they compare only between sites with like neighbours, and to about 0.03 electron. In our tests an imbalance of under 0.2 electron followed the gradient poorly. In a few test crystals an s electron was worth about +3.6 mm/s of shift, and a p electron −0.4.", "The remaining notes are on the crystal's structure and ground state.", "The magnetic order is undecided, since the lowest states are too close to rank with confidence."]}, "run_times": {"this_property": ["r²SCAN single point with electric field gradients, 2 runs (20 atoms, spin-polarised): 60 s (256 k-points) and 88 s (484 k-points) on 16 vCPUs.", "r²SCAN single point (20 atoms, 256 k-points, spin-polarised): 51 s on 16 vCPUs (AMD EPYC).", "Together these used 53 vCPU-minutes."]}}